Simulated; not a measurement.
{"formula": "CaAs2O6", "space_group": "P-31m", "property": "point defect", "of": {"defect": "Mo on As's site"}, "method": {"name": "r²SCAN supercell at one k-point, searched from several starting structures in PBEsol, corrected for its size, and set against HSE06's band edges", "program": "VASP 6.6.1, with our DFT code for the band edges and the permittivity, and pydefect 0.10.1 for the correction", "known_error": "Twenty donors' levels were 0.15 eV from measured ones on average, but the seven deeper than 0.1 eV were 0.4 off and the worst 1.4; formation energies were 0.5 eV off for Schottky and Frenkel pairs, nearly all in halides, and a like calculation of neutral oxygen vacancies was 0.8 eV off."}, "notes": ["Charges from +1 to −3 were calculated, in a supercell of 72 atoms whose images lie 9.7 Å apart. There, at one mean-value k-point, away from Γ, VASP relaxed 16 defect structures with PBEsol, and then, with r²SCAN, the best at each charge that the defect held. A relaxation stops, often at its first step in the second functional, once it is predicted to gain under 4 meV more in the first or 8 meV in the second, and that gain is counted. One that runs out of steps may have up to 50 meV left. The size correction (after Kumagai and Oba) uses a static permittivity of 7.0 to 11.1 by axis.", "Where Mo has a partly filled d or f shell, its levels are less sure, since r²SCAN misplaces such a shell.", "Each charge's spin was chosen in PBEsol, at a k-point that splits degenerate levels, so a higher one may be the true one. Only the nearest neighbours are listed, so longer bonds may be left out. HSE06 often makes so wide a gap too narrow, by a few tenths of an eV or, in the widest, by over 2 eV, so levels may lie further from one edge or both than is given, and one just inside the true gap may be missed. The edges' error also passes into the formation energies of charged states, and of those with a shallow or localised carrier.", "The remaining notes are on the crystal's structure and ground state.", "The gap in r²SCAN is typically 20 to 30% too narrow, by our tests."], "caution": "Some of these results are doubtful; see the notes after them.", "structure": {"cell": {"a": 4.841, "c": 5.098}, "sites": [["Ca", "1a", 0, 0, 0], ["As", "2d", "1/3", "2/3", 0.5], ["O", "6k", 0.3769, 0, 0.2981]], "relaxed_in": "r²SCAN", "starting_structure": "a calculated one from the Materials Project"}, "values": {"host_band_gap_eV": 5.71, "stable_charges": [1, 0, -1], "transition_levels": [{"charges": "+1/0", "above_valence_band_eV": 3.07, "below_conduction_band_eV": 2.64}, {"charges": "0/-1", "above_valence_band_eV": 4.67, "below_conduction_band_eV": 1.04}], "formation_energy_with_fermi_level_at_valence_band_top_eV": {"+1": -1.6, "0": 1.47, "-1": 6.14, "-2": 12.29}, "formation_energy_with_fermi_level_in_mid_gap_eV": 1.26, "growth_for_these_energies": {"favours_the_defect": "most", "chemical_potentials_from_elements_at_0_K_eV": {"Mo": -4.01, "As": -1.02}, "in_equilibrium_with": ["solid As₂O₃ from the Materials Project", "solid Mo₉O₂₆ from the Materials Project", "solid CaMoO₄ from the Materials Project"]}, "unpaired_electrons": {"+1": 0, "0": 1, "-1": 2}, "capture_of_a_carrier": {"charge_before": 0, "captures": "hole", "zero_phonon_line_eV": 3.07, "relaxation_energy_eV": 0.91, "mean_phonon_energy_meV": 81, "huang_rhys_factor": 11.2, "classical_barrier_to_nonradiative_capture_eV": 1.28, "emission_peak_if_radiative_eV": 2.16, "emission_width_at_300_K_eV": 0.67}}, "ground_state": {"method": "r²SCAN", "program": "our DFT code", "energy_above_hull_meV_per_atom": 0, "magnetic_order": "none"}, "notes_on_the_results": {"notes": ["Aligned by the mean electrostatic potential, HSE06's valence-band top lies 0.85 eV below r²SCAN's, and its conduction-band bottom 0.41 eV above r²SCAN's, whose gap is 4.45 eV with the supercell's settings. Unless it is said below, a deep level stays put while those edges move, so its depth changes by that edge's shift.", "At a charge of +1, it has 6 O at 1.91 Å, where As had 6 O at 1.84 Å. At a charge of 0, with one unpaired electron and 88% of the atoms' spin on one Mo, it has 6 O at 1.95 Å, where As had 6 O at 1.84 Å. At a charge of −1, with two unpaired electrons and 87% of the atoms' spin on one Mo, it has 6 O at 1.97 to 2.06 Å, where As had 6 O at 1.84 Å.", "At a charge of 0 the defect can capture a hole from the valence-band top, which frees 3.07 eV. The atoms then move, by 1.1 amu^½ Å in mass-weighted distance, and give 0.91 eV to phonons, so the emission peaks at 2.16 eV. Of that relaxation, 0.42 eV is the correction for the cell's size, mostly for the ions' polarisation beyond it. The motion and its forces are only those within the cell. By the forces that set off that motion, the phonons' mean energy is 81 meV, and so the Huang–Rhys factor is 11. That makes the band 0.64 eV wide at half its height in the cold, and 0.67 eV at 300 K. The two states' parabolas cross 1.3 eV up, which is the classical barrier to capture without light. Any error in HSE06's gap passes into these energies. Stiff modes rule the phonons' mean energy, so the Huang–Rhys factor is a lower bound. The hole is taken from its band's edge, though by this method it first traps itself in this crystal, by 0.88 eV, which would lower the zero-phonon line by as much. In our tests in GaN, this method's emission peaks were 0.15 to 0.9 eV too low.", "With the Fermi level at the valence-band top, the formation energy is 18.59 eV at a charge of −3. By these runs that charge is never stable, and in a larger cell the defect may not keep it.", "O₂ is taken as no richer than at 1000 K and 1 bar, and all else is at 0 K. With the Fermi level less than 1.60 eV above the valence-band top its energy is below zero, so it would form until it had pushed the Fermi level back."]}, "run_times": {"this_property": ["Our DFT code, r²SCAN single point (9 atoms, 5×5×5 k-mesh): 6 s on 4 vCPUs (AMD EPYC).", "Our DFT code, HSE06 single point with band energies (9 atoms, 4×4×4 k-mesh, bands at 4 k-points): 21 s on 16 vCPUs (AMD EPYC).", "Our DFT code, r²SCAN single point with band energies (9 atoms, 6×6×6 k-mesh, bands at 4 k-points): 7 s on 4 vCPUs (AMD EPYC).", "Our DFT code, r²SCAN DFPT Γ-point phonons, permittivity and Born charges with their ground state (9 atoms, 5×5×5 k-mesh, further k-points of its own for the field's response): 11 s on 16 vCPUs (AMD EPYC).", "pydefect, finite-size charge corrections, 20 runs: 2 to 3 s each on 4 vCPUs, summing to 49 s.", "Its runs, timed or not, include those on the perfect crystal, and any on an element, but not those behind its hull of competing phases."]}}